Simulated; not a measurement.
{"formula": "Al2BiSb", "space_group": "I-42d", "property": "lattice thermal conductivity", "of": {"temperature_K": 300}, "method": {"name": "the phonons' Boltzmann equation with three-phonon, four-phonon and isotope scattering, and wave-like tunnelling between branches, on forces from r²SCAN+rVV10", "program": "The DFT code, phono3py 4.13 and FourPhonon 1.3, with our own scripts for the force constants", "known_error": "In our test of r²SCAN near 300 K on 44 crystals that are bonded in three dimensions, it lay typically 13% above single crystals' measured values and 50% above polycrystals', and one in ten was off by a factor of 2."}, "notes": ["Bi and Sb are ordered here on sites with like surroundings, over which a real sample may mix them at random. The conductivity is the ordered model's. Scattering by disorder is left out, so the disordered alloy's may be several times lower, above all where it mixes unlike masses.", "The conductivity is a mean over directions, for the perfect lattice as it is at 0 K, whether or not that survives to this temperature.", "The force constants were fitted to the forces in 140 randomly displaced supercells, with Born charges found by perturbation theory with r²SCAN.", "The strongest bonds set the cubic forces' share, which says little of a loosely held atom.", "The carriers' medians are weighted by the heat that each mode carries, and that of the free path needn't be the product of the other two. These medians follow whichever modes still carry the heat, so more scattering can raise them.", "Branches are counted from the lowest at each wavevector.", "The phonons' mesh has 1,210 wavevectors, and a listed mode's share of the heat is that of all its equivalent wavevectors together. The modes nearest Γ also stand for the longer waves that the mesh misses, so their shares, and those of the lowest frequencies, depend on the mesh. The four-phonon rates are sampled at random, so the lifetime and share of a mode that is scattered mostly that way can be far off.", "Tunnelling between branches is in the conductivity, and is left out of the shares of the heat and of the medians.", "The grains' walls are taken to scatter every phonon. The values by axis within one grain have the bulk crystal's tunnelling.", "Wavevectors q are in the reciprocal axes of the conventional cell.", "The vibrations are calculated without spin–orbit coupling, which can shift them with such heavy atoms.", "The remaining notes are on the crystal's structure and ground state.", "The ground state's two gaps alone don't show whether spin–orbit coupling has inverted the bands.", "Without spin–orbit coupling, the gap in r²SCAN+rVV10 of a compound of Pb, Bi or Po can be far wider than the real one, as it is in PbTe and Bi₂Te₃.", "With spin–orbit coupling a gap in r²SCAN+rVV10 is usually too narrow, unless the bands are inverted, so it needn't be nearer the real one than the gap without."], "caution": "Some of these results are doubtful; see the notes after them.", "values": {"conductivity_W_per_m_K": 18, "conductivity_by_axis_W_per_m_K": {"a": 19, "b": 19, "c": 17}, "isotopically_pure_conductivity_W_per_m_K": 18, "conductivity_in_100_nm_grains_W_per_m_K": 6.2, "conductivity_by_axis_within_one_100_nm_grain_W_per_m_K": {"a": 6.5, "b": 6.5, "c": 5.5}, "frequency_below_which_heat_is_carried_in_100_nm_grains_cm-1": {"50%": 56, "90%": 111}, "percent_of_heat_by_the_lowest_three_branches_in_100_nm_grains": 44, "lattice_thermal_diffusivity_mm2_per_s": 15, "isochoric_heat_capacity_MJ_per_m3_K": 1.25, "heat_carriers": {"median_free_path_nm": 320, "median_speed_km_per_s": 2.0, "median_lifetime_ps": 150, "percent_of_heat_capacity_that_carries_half_the_heat": 1.1}, "frequency_below_which_heat_is_carried_cm-1": {"50%": 36, "90%": 82}, "percent_of_heat_by_frequency_cm-1": {"0 to 20": 20, "20 to 30": 20, "30 to 40": 19, "40 to 50": 14, "50 to 60": 6, "60 to 70": 5, "70 to 80": 5, "80 to 90": 3, "90 to 100": 3, "over 100": 5}, "percent_of_heat_by_branch": {"1": 25, "2": 29, "3": 19, "4": 3, "5": 3, "6": 4, "7 to 24": 16}, "modes_that_carry_the_most_heat": [{"branch": 3, "at": "q = (1/11, 0, 1/5)", "equivalent_wavevectors": 8, "frequency_cm-1": 30, "speed_km_per_s": 3.9, "lifetime_ps": 260, "percent_of_heat": 4.0}, {"branch": 3, "at": "q = (1/11, 0, 0)", "equivalent_wavevectors": 4, "frequency_cm-1": 19, "speed_km_per_s": 3.8, "lifetime_ps": 420, "percent_of_heat": 3.4}, {"branch": 2, "at": "q = (1/11, 0, 0)", "equivalent_wavevectors": 4, "frequency_cm-1": 13, "speed_km_per_s": 2.5, "lifetime_ps": 810, "percent_of_heat": 2.8}, {"branch": 1, "at": "q = (1/11, 0, 0)", "equivalent_wavevectors": 4, "frequency_cm-1": 13, "speed_km_per_s": 2.5, "lifetime_ps": 800, "percent_of_heat": 2.8}, {"branch": 2, "at": "q = (1/11, 0, 1/5)", "equivalent_wavevectors": 8, "frequency_cm-1": 19, "speed_km_per_s": 2.5, "lifetime_ps": 360, "percent_of_heat": 2.3}, {"branch": 3, "at": "q = (1/11, 1/11, 1/5)", "equivalent_wavevectors": 8, "frequency_cm-1": 38, "speed_km_per_s": 4.0, "lifetime_ps": 150, "percent_of_heat": 2.2}, {"branch": 3, "at": "q = (1/11, 1/11, 0)", "equivalent_wavevectors": 4, "frequency_cm-1": 29, "speed_km_per_s": 4.0, "lifetime_ps": 250, "percent_of_heat": 1.9}, {"branch": 1, "at": "q = (1/11, 0, 1/5)", "equivalent_wavevectors": 8, "frequency_cm-1": 13, "speed_km_per_s": 1.8, "lifetime_ps": 450, "percent_of_heat": 1.5}], "heat_capacity_weighted_anharmonic_linewidth_percent_of_frequency": 0.27, "cubic_forces_at_classical_thermal_displacements_percent_of_harmonic": 18, "four_phonon_percent_of_heat_carrying_phonons_scattering": 15, "tunnelling_percent_of_conductivity": 1}, "structure": {"cell": {"a": 6.247, "c": 12.489}, "sites": [["Al", "8d", 0.2591, 0.25, 0.125], ["Bi", "4a", 0, 0, 0], ["Sb", "4b", 0, 0, 0.5]], "relaxed_in": "r²SCAN+rVV10", "starting_structure": "a calculated one from the Alexandria database"}, "ground_state": {"method": "r²SCAN+rVV10", "program": "dft", "energy_above_hull_meV_per_atom": 14, "magnetic_order": "none"}, "notes_on_the_results": {"notes": ["The conductivity would be 26% higher without four-phonon scattering, and 1% higher in the relaxation-time approximation.", "Our own correction for the longest sound waves, which phono3py's mesh samples poorly, gives 11% of the conductivity.", "By the fitted force constants, the lowest optical mode at Γ is 52 cm⁻¹, moving the atoms mostly perpendicular to c, with 71% of its kinetic energy on Bi, 16% on Sb and 13% on Al; and the lowest mode of the waves that double the cell, at q = (1/2, 1/2, 0), is 40 cm⁻¹, moving the atoms mostly perpendicular to c, with 63% of its kinetic energy on Bi, 25% on Sb and 13% on Al. Under 40 cm⁻¹ the fit can be off by tens of cm⁻¹, and can hide a weak instability.", "A separate calculation of its harmonic spectrum, by frozen waves, found no imaginary mode at its own wavevectors."]}, "run_times": {"this_property": ["Drawing of randomly displaced supercells: 1 s on 4 vCPUs (AMD EPYC).", "r²SCAN+rVV10 single point, 128 runs: from 7 s (24 atoms, 12 k-points) to 27 s (40 atoms, 12 k-points) on 16 vCPUs, summing to 27 min.", "r²SCAN+rVV10 single point, 16 runs (24 atoms, 9 k-points): 19 to 28 s each on 4 vCPUs (AMD EPYC), summing to 6.6 min.", "r²SCAN DFPT permittivity and Born charges with their ground state (8 atoms, 5×5×5 k-mesh, 9×9×9 k-mesh for the density and further k-points of its own for the field's response): 66 s on 16 vCPUs (AMD EPYC).", "phono3py and FourPhonon, phonon Boltzmann transport with three-phonon scattering and randomly sampled four-phonon processes, after a fit of force constants to given forces (8 atoms, 1,210 three-phonon q-points): 2.8 min on 16 vCPUs (AMD EPYC).", "Together these used 8.7 vCPU-hours."]}}